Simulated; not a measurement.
{"formula": "Fe2GaAl", "space_group": "P4/mmm", "property": "relaxed structure and formation energy", "method": {"name": "r²SCAN", "program": "dft", "known_error": "On magnetic metals in our tests, it missed measured formation enthalpies by 0.08 eV per atom and volumes by 2% on average. Its competing phases and elements may have used any of our builds. Put on one zero, their energies agreed within 0.13 meV per atom in nine of ten, but about one magnetic run in fifty ended in another state."}, "notes": ["A learned potential took the relaxation's first steps, and DFT finished it. No distortion of lower symmetry was looked for, except any that an order of spins or orbitals brings, so the crystal may be unstable against one.", "The hull is built from a list of measured and predicted phases of these elements, in the same method. Most of those were relaxed by a learned potential and then loosely by DFT, which in a few left the potential's cell as it was.", "In our tests the cohesive energies of 22 transition metals missed by 0.4 eV per atom on average, and a compound carries its elements' errors in proportion.", "The states at the Fermi level are averaged over about 0.1 eV.", "The formation energy is relative to ferromagnetic bcc Fe, α-Ga and fcc Al.", "r²SCAN puts the magnetic metals Cr, Fe and Co too low in energy beside many of their compounds, so one that has been made can seem unstable, most of all where that element is among its competing phases. In our tests, the formation energies of CoSb, Co₂P, Zr₂Co, HfCo₂, FeGe, FeSi and Cr₃Si lay about 0.1 to 0.2 eV per atom above measured ones, but those of Pt's alloys with Cr or Fe (CrPt₃, FePt, FePt₃ and Fe₃Pt) lay about as far below.", "r²SCAN can give a metal moments that are too large, or that the real one lacks, and can choose the wrong order."], "caution": "Some of these results are doubtful; see the notes after them.", "structure": {"cell": {"a": 2.616, "c": 7.487}, "sites": [["Fe", "2g", 0, 0, 0.2507], ["Ga", "1c", 0.5, 0.5, 0], ["Al", "1d", 0.5, 0.5, 0.5]], "relaxed_in": "r²SCAN", "before_relaxation": {"source": "a calculated one from the Alexandria database", "space_group": "P4/mmm", "cell": {"a": 2.886, "c": 5.748}, "sites": [["Fe", "2g", 0, 0, 0.2486], ["Ga", "1c", 0.5, 0.5, 0], ["Al", "1d", 0.5, 0.5, 0.5]]}}, "values": {"formation_energy_eV_per_atom": -0.181, "energy_above_hull_meV_per_atom": 9, "cohesive_energy_eV_per_atom": 4.12, "band_gap_eV": 0.0, "states_at_fermi_level_per_eV_per_atom": 0.19, "unenhanced_sommerfeld_coefficient_mJ_per_K2_per_mol_of_atoms": 0.44, "density_g_per_cm3": 6.75, "volume_Å3_per_atom": 12.81, "magnetic_order": "antiferromagnetic", "kind_of_order_is_decided_in_this_method": true, "net_moment_μB_per_formula_unit": 0.0, "dimensions_of_bonding": 3, "is_polar": false, "nearest_neighbours_Å": {"Al–Al": 2.62, "Fe–Fe": 2.62, "Ga–Ga": 2.62}, "neighbours": {"Fe": "4 Fe at 2.62 Å, 4 Al at 2.63 Å and 4 Ga at 2.64 Å [cuboctahedron]", "Ga": "4 Ga at 2.62 Å and 8 Fe at 2.64 Å [cuboctahedron]", "Al": "4 Al at 2.62 Å and 8 Fe at 2.63 Å [cuboctahedron]"}, "shortest_distances_of_other_pairs_Å": {"Ga–Al": 3.74}, "lowest_mixture_of_other_formulas": [{"formula": "Fe2Al", "space_group": "P-3m1", "share_of_atoms": 0.429, "formation_energy_eV_per_atom": -0.227, "structure_is_from": "Alexandria"}, {"formula": "FeGa3", "space_group": "P4_2/mnm", "share_of_atoms": 0.286, "formation_energy_eV_per_atom": -0.103, "structure_is_from": "the Materials Project"}, {"formula": "Fe4GaAl3", "space_group": "Pmmm", "share_of_atoms": 0.286, "formation_energy_eV_per_atom": -0.222, "structure_is_from": "Alexandria"}], "energy_above_that_mixture_meV_per_atom": 9}, "notes_on_the_results": {"notes": ["The crystal's relaxation moved far from the starting structure.", "Another structure of this formula, one built by analogy with a form of Co₂GaAl, in space group P4/mmm too but with its atoms arranged differently, lies 65 meV per atom above the crystal.", "It has no gap, as the valence and conduction bands overlap, by at least 0.40 eV."]}, "run_times": {"relaxation_and_ground_state": ["The learned potential PET-OMat, first guess at the structure, which DFT may not use (4 atoms): 13 s on 4 vCPUs (AMD EPYC).", "r²SCAN single point, 21 runs: from 5 s (4 atoms, 588 k-points, light settings) to 14 s (8 atoms, 324 k-points, spin-polarised, light settings) on 4 vCPUs (AMD EPYC), summing to 2.7 min.", "r²SCAN relaxation, 3 runs (4 atoms, spin-polarised): from 12 s (726 k-points, 5 steps) to 27 s (810 k-points, 13 steps) on 4 vCPUs (AMD EPYC), summing to 52 s.", "r²SCAN relaxation, 4 runs (spin-polarised): from 11 s (8 atoms, 400 k-points, 5 steps) to 20 s (4 atoms, 3,888 k-points, 6 steps) on 16 vCPUs (AMD EPYC), summing to 62 s.", "r²SCAN single point, 2 runs (8 atoms, 400 k-points, spin-polarised, light settings): 10 to 11 s each on 4 vCPUs (AMD EPYC).", "r²SCAN single point with band energies, 2 runs (4 atoms, 3,888 k-points, spin-polarised): 16 s (bands at 355 k-points) and 24 s (bands at 1,171 k-points) on 16 vCPUs (AMD EPYC).", "r²SCAN single point with band energies, 2 runs (4 atoms, 3,888 k-points, spin-polarised): 28 s (bands at 14 k-points) and 29 s (bands at 17 k-points) on 4 vCPUs (AMD EPYC).", "Together these used 48 vCPU-minutes."]}}